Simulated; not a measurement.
{"formula": "Ba8SrGa2", "space_group": "C2/m", "property": "electric field gradients and quadrupole couplings", "method": {"name": "r²SCAN", "program": "dft", "known_error": "In our tests on 74 crystals, none a known magnet or with a U, 83 quadrupole couplings lay typically 10% from the measured ones, but small ones can be far off, and in four salts with nearly degenerate d orbitals Fe's Mössbauer splittings were mostly 1.6 to 3 times too large."}, "notes": ["The gradients are for atoms at rest. Vzz is the tensor's principal value of largest size. A coupling is the size of eQVzz/h, for the isotope's tabulated quadrupole moment Q (Stone, IAEA, INDC(NDS)-0833, 2021). A site's number counts its element's sites in the structure's order.", "The gradients are those of the magnetic state, whose order, uneven filling of the orbitals or slight distortion can give a site a gradient or an asymmetry that the structure's symmetry forbids. Where it makes a site's atoms differ, the largest is given. An NQR line leaves out the hyperfine field of that order, which would split it."], "caution": "Some of these results are doubtful; see the notes after them.", "values": {"sites": {"Ba1": {"Vzz_1e21_V_per_m2": 9.52, "asymmetry": 0.44, "isotope": "137Ba", "quadrupole_coupling_size_MHz": 54.3, "highest_NQR_line_MHz": 28.0}, "Ba2": {"Vzz_1e21_V_per_m2": -7.72, "asymmetry": 0.15, "isotope": "137Ba", "quadrupole_coupling_size_MHz": 44.1, "highest_NQR_line_MHz": 22.1}, "Ba3": {"Vzz_1e21_V_per_m2": 1.43, "asymmetry": 0.72, "isotope": "137Ba", "quadrupole_coupling_size_MHz": 8.17, "highest_NQR_line_MHz": 4.42}, "Ba4": {"Vzz_1e21_V_per_m2": -5.31, "asymmetry": 0.16, "isotope": "137Ba", "quadrupole_coupling_size_MHz": 30.3, "highest_NQR_line_MHz": 15.2}, "Sr": {"Vzz_1e21_V_per_m2": 2.3, "asymmetry": 0.93, "isotope": "87Sr", "quadrupole_coupling_size_MHz": 17.0, "highest_NQR_line_MHz": 2.62}, "Ga": {"Vzz_1e21_V_per_m2": 4.6, "asymmetry": 0.91, "Vzz_axis": "at 53° to its shortest bond (to Ba)", "isotope": "69Ga", "quadrupole_coupling_size_MHz": 19.0, "highest_NQR_line_MHz": 10.8}}}, "structure": {"cell": {"a": 22.386, "b": 5.549, "c": 9.892, "beta": 113.28}, "sites": [["Ba", "4i", 0.1117, 0, 0.4934], ["Ba", "4i", 0.187, 0, 0.9724], ["Ba", "4i", 0.3069, 0, 0.6972], ["Ba", "4i", 0.4442, 0, 0.2634], ["Sr", "2a", 0, 0, 0], ["Ga", "4i", 0.3031, 0, 0.3134]], "relaxed_in": "r²SCAN", "starting_structure": "a calculated one from the Alexandria database"}, "ground_state": {"method": "r²SCAN", "program": "dft", "energy_above_hull_meV_per_atom": 41, "magnetic_order": "ferromagnetic", "kind_of_order_is_decided_in_this_method": false}, "notes_on_the_results": {"notes": ["By Löwdin's projections, Ga's p orbital along the axis of Vzz holds 0.73 electrons, and the two across it 0.84 each on average. These counts move charge from anions to cations, so they compare only between sites with like neighbours, and to about 0.03 electron. In our tests an imbalance of under 0.2 electron followed the gradient poorly.", "At Ba1, Ba2, Ba3, Ba4 and Sr, a coarser mesh of k-points may change the gradient by up to a quarter, or by 0.04 × 10²¹ V/m² where it is small.", "Where the asymmetry is near 1, Vzz's sign and axis say little.", "The remaining notes are on the crystal's structure and ground state.", "The magnetic order is undecided, since a rougher run with opposed spins, which are slight within the atomic spheres, ended near or below parallel spins and wasn't followed up. DFT often gives a metal weak moments that the real one lacks, so this one's may not be real."]}, "run_times": {"this_property": ["r²SCAN single point with electric field gradients, with its SCF unconverged (11 atoms, 384 k-points, spin-polarised): 7.3 min on 16 vCPUs (AMD EPYC).", "r²SCAN single point with electric field gradients (11 atoms, 384 k-points, spin-polarised): 12 min on 32 vCPUs (AMD EPYC).", "r²SCAN single point with electric field gradients (11 atoms, 160 k-points, spin-polarised): 7.5 min on 16 vCPUs (AMD EPYC).", "r²SCAN single point (11 atoms, 160 k-points, spin-polarised): 8.9 min on 16 vCPUs (AMD EPYC).", "Together these used 13 vCPU-hours."]}}